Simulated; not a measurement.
{"material": "Au₅Sn with Fe on 2 of 20 Au sites and Pb on 2 of 4 Sn sites", "family": "alloyed compounds of solder joints and wire bonds", "design": {"compound": "Au5Sn", "pad_additive": "Fe", "pad_percent": 10, "solder_additive": "Pb", "solder_percent": 50}, "formula": "Au9FeSnPb", "started_from": "a measured structure of the plain compound (Osada et al., Transactions of the Japan Institute of Metals, 1974; Crystallography Open Database 1510571)", "space_group_of_that_start": "R32", "method": "r²SCAN, at 0 K, with the cell and atoms relaxed and without spin–orbit coupling", "check_against_measurements": {"summary": "For plain compounds the change of volume passed its check against diffraction, where differences between two missed by 1.6 percentage points (root mean square, 106 crystals), or 2.1 for those of Fe and Co (19). So did an additive's effect on it in alloys without Fe or Co, missing by 0.8 in 10 series. The heat was compared with calorimetry on 52 crystals, and on 11 additions, whose effects it missed by 3.7 kJ for each mole of atoms, against a bar of 2.5, and the energy above rivals is unchecked.", "properties": {"change of volume": {"bar": "missed, with an error in an additive's effect of 1.01 percentage points in alloys with Fe or Co, the only ones that missed, against a bar of 1 and 1.7 for predicting no change", "least_change_taken_as_resolved": "2.2 percentage points"}, "heat of reaction": {"bar": "missed, with an error in a change of 11 kJ for each mole of atoms, against a bar of 8 and 27 for predicting no change", "least_change_taken_as_resolved": "11.1 kJ/mol of atoms"}}}, "warnings": "The compound is in the lowest of the ordered structures that were tried, which isn't always the one that is known, and it may form only when hot or under pressure. Most measured compounds of Cu, Ni, Fe and Co give out more heat than is calculated, so a positive heat needn't mean that one doesn't form. The rivals are the elements and a list of binary compounds, calculated in the same way, with no solid solutions or ternary compounds. Phonons aren't tested.", "volume_change_on_forming_from_the_solid_elements_percent": -0.45, "heat_of_formation_kJ_per_mole_of_atoms": 4.08, "energy_above_its_rivals_kJ_per_mole_of_atoms": 8.67, "rivals_lowest_mixture_by_shares_of_the_atoms": {"Au": 0.5, "Fe": 0.083, "Au2Pb": 0.25, "AuSn": 0.167}, "largest_move_of_an_atom_on_relaxing_angstrom": 0.86, "largest_strain_of_the_cells_shape_percent": 9.2, "passes_the_test_of_stability": false, "test_of_stability": "On relaxing, no atom moves by over 0.6 Å and the cell's shape strains by at most 12%. The crystal also lies at most 5 kJ for each mole of atoms above its rivals, or, if the compound without additives already lies above its own rivals, at most 5 kJ more than that.", "volume_cubic_angstrom_per_atom": 18.941, "density_g_per_cm3": 15.74, "structure_before_relaxing": {"cell_angstrom": [[7.7382, 0.0, 0.0], [0.747, 7.7021, 0.0], [3.4956, 3.173, 7.6722]], "symbols": ["Au", "Au", "Au", "Au", "Au", "Sn", "Au", "Fe", "Au", "Au", "Au", "Pb", "Au", "Au", "Au", "Au", "Au", "Sn", "Fe", "Au", "Au", "Au", "Au", "Pb"], "fractional_positions": [[0.25395, 0.25395, 0.8307], [0.24605, 0.24605, 0.1693], [0.58157, 0.41842, 0.83685], [0.58685, 0.41315, 0.5], [0.33157, 0.66842, 0.66315], [0.75, 0.75, 0.5], [0.75395, 0.75395, 0.8307], [0.74605, 0.74605, 0.1693], [0.08157, 0.91842, 0.83685], [0.08685, 0.91315, 0.5], [0.83158, 0.16842, 0.66315], [0.25, 0.25, 0.5], [0.50395, 0.00395, 0.3307], [0.49605, 0.99605, 0.6693], [0.83158, 0.16842, 0.33685], [0.83685, 0.16315, 0.0], [0.58157, 0.41842, 0.16315], [0.0, 0.5, -0.0], [0.00395, 0.50395, 0.3307], [0.99605, 0.49605, 0.6693], [0.33157, 0.66842, 0.33685], [0.33685, 0.66315, 0.0], [0.08157, 0.91842, 0.16315], [0.5, -0.0, 0.0]]}, "structure_after_relaxing": {"cell_angstrom": [[7.5831, 0.3399, 0.2169], [1.0569, 7.3169, 0.1615], [3.7723, 3.2935, 8.4109]], "symbols": ["Au", "Au", "Au", "Au", "Au", "Sn", "Au", "Fe", "Au", "Au", "Au", "Pb", "Au", "Au", "Au", "Au", "Au", "Sn", "Fe", "Au", "Au", "Au", "Au", "Pb"], "fractional_positions": [[0.25399, 0.23984, 0.82424], [0.25631, 0.24998, 0.1843], [0.5124, 0.476, 0.85545], [0.58984, 0.42527, 0.55114], [0.2663, 0.67561, 0.66922], [0.73901, 0.77375, 0.49604], [0.80672, 0.74209, 0.79169], [0.78319, 0.66541, 0.21724], [0.02762, 0.88935, 0.89395], [0.09012, 0.92159, 0.44863], [0.87795, 0.15236, 0.64649], [0.32343, 0.20266, 0.49385], [0.5857, 0.01249, 0.2546], [0.45456, 0.90413, 0.73876], [0.79654, 0.20845, 0.35147], [0.83328, 0.25081, -0.07994], [0.6008, 0.46662, 0.12422], [0.01787, 0.46725, 0.01216], [-0.0167, 0.47151, 0.35899], [1.0318, 0.50092, 0.59935], [0.38541, 0.66741, 0.33418], [0.25368, 0.6687, 0.09148], [0.00637, 0.97327, 0.1594], [0.52365, -0.0059, -0.01666]]}, "additives_sites": "One ordered arrangement, the lowest that the learned potential PET-MAD found on relaxing candidates. It also gave the starting volume.", "moments_from_a_parallel_start_bohr_magnetons": [0.0, 0.01, -0.0, 0.01, -0.01, -0.01, -0.0, 3.11, 0.01, 0.0, 0.01, -0.0, 0.01, 0.0, 0.01, 0.0, 0.01, -0.01, 3.15, 0.03, 0.02, 0.03, 0.01, 0.0], "run_times": ["search of arrangements with the learned potential PET-MAD, 2 runs (24 atoms): 72 to 87 s each on 16 vCPUs (AMD EPYC).", "r²SCAN relaxation of the cell, 3 runs (24 atoms): 4,835 to 5,075 s each on 16 vCPUs (AMD EPYC, Intel Xeon).", "r²SCAN relaxation of the cell, 4 runs (24 atoms): 3,489 to 5,071 s each on 60 vCPUs (AMD EPYC)."]}